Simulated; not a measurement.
{"material": "amorphous Zr₀.₈Dy₀.₂O₁.₉ on InGaAs₂", "family": "amorphous insulators on silicon, germanium and other cubic channels", "design": {"channel": "InGaAs2", "host": "Zr", "guest": "Dy", "share": 0.2, "nitrogen": 0}, "what": "one periodic stack of amorphous Zr₀.₈Dy₀.₂O₁.₉ and InGaAs₂(001), with two interfaces", "formula": "Dy10Ga24In24Zr40As40O107", "method": "A stack is periodic, with two abrupt interfaces on InGaAs₂(001), and has no native oxide, interlayer or hydrogen. No fixed charge is added. Both of the channel's faces end in Ga and In. The insulator has just enough extra anions to take the electrons of the faces' cut bonds. The channel is an unstrained, ordered cell of eight atoms, and not a random alloy. The insulator was melted and quenched between the faces by the learned potential PET-MAD, with every mass set to 25 u, under restraints that keep the channel whole, its back bonds free of anions, the anions apart and the film unpolarised. Then r²SCAN relaxed it for up to about eight steps at one k-point, with the channel's inner planes held, and lined up the two sides by the potentials at their atoms. The insulator's edges are medians over 3 cells of the glass alone, which PET-MAD quenched and r²SCAN relaxed. They are from PBE0 with 1/ε∞ of exact exchange, in one snapshot of PET-MAD's zero-point and 300 K vibrations. The channel's edges are HSE06's at r²SCAN's lattice, with the valence edge raised as spin–orbit coupling raises r²SCAN's. The code is our DFT code, but for the channel's lattice and spin–orbit shift and the glass's ε∞, which are VASP's. VASP is version 6.6.1, in our patched build r9 for the channel, and its unpatched build for the permittivity. Stacks and cells of the glass are tested by their structures, with limits of our own, and those that fail are left out of the means. A stack fails if no chain of bonds leads through its insulator, if it holds a molecule of N₂, or if it partly crystallised. A cell of the glass fails for either of the last two reasons, and also counts as partly crystallised if neighbouring cations' bond-order vectors q₆ overlap by over 0.5 on average. One with a bond between two anions is also run in r²SCAN on 2×2×2 k-points, and fails unless it has a gap of at least 0.5 eV there. Any that fail several tests are counted under only one. The method's own check against measurements was made without these tests.", "check_against_measurements": {"summary": "This method failed its check, against internal photoemission from one group on 12 channels and photoemission from seven groups on silicon. Between channels, a change in the insulator's conduction edge over the channel's valence edge was 0.68 eV off (root mean square), where 0.5 was allowed and predicting no change gives 0.70. A change of insulator was 0.69 eV off for electrons, against 0.64, and 0.87 for holes, against 0.92. Without silica, both were about twice as far off as predicting no change. Against internal photoemission, the conduction edges of insulators other than silica lay 0.5 eV too low on silicon, on average, and 0.5 eV too high on germanium. Barriers for holes were 0.7 eV too high on average, and Al₂O₃'s and HfO₂'s on silicon 0.9 to 2.3 eV too high. Nine of the alloy channels weren't compared, SiGe among them. The channel's gap, which the barrier for electrons subtracts, is unchecked, as are the density, the permittivity and the bonds.", "properties": {}}, "known_limit": "Where our DFT code holds a lanthanide's 4f shell in the core, it uses pslibrary's PAW files with an added f projector. That projector was set by agreement with VASP, so a repeat in VASP isn't wholly independent.", "caveats": ["The potential feels no long-range field, and it sets where the ions near the interface end up, and so the interface's dipole. Melting eight pairs again in r²SCAN moved their mean barriers by up to 0.7 eV, and the standard errors leave that out.", "A stack has a gap if r²SCAN gives it over 0.3 eV at its one k-point. The others are averaged in, and the mean is unsound if they are the majority.", "The learned potential treated Dy as Y. DFT has Dy with its 4f shell in the core, so the edges leave out any 4f levels.", "By our own rule, a cell is partly crystallised if its cations' strongest Bragg peak is over half a perfect crystal's. Glassy ones have 0.15 to 0.4 of it, and some lie between.", "The hybrid's gaps of these glasses can miss those of real films by about 2 eV either way. Silica's is 9.9 eV against a measured 8.9 (Afanas'ev and Stesmans, 2000)."], "this_stack": {"electron_barrier_ev": 2.418, "hole_barrier_ev": 2.269, "r2scan_gap_at_one_k_point_ev": 1.332}, "mean_of_all_stacks": {"electron_barrier_ev": 2.265, "hole_barrier_ev": 2.423, "percent_with_a_gap": 100.0}, "stacks_in_the_mean": "10 of 10", "partly_crystallised": false, "strongest_bragg_peak_of_the_cations": 0.236, "mean_atom_of_the_channel_faces": {"bonds_to_insulator_anions": 2.062, "bonds_to_insulator_cations": 0.062, "bonds_along_the_face": 0.0, "share_with_under_four_bonds": 0.0}, "largest_force_left_ev_angstrom": 0.046, "quench_ps": 13.8, "structure_from_learned_potential": {"lattice_angstrom": [[11.782, 0.0, 0.0], [0.0, 11.782, 0.0], [0.0, 0.0, 32.403]], "sites_fractional": [["Ga", 0.0075, 0.9922, 0.4513], ["In", 0.3007, 0.2984, 0.4684], ["Ga", 0.0361, 0.5281, 0.4514], ["In", 0.2608, 0.7345, 0.4608], ["Ga", 0.5105, 0.9907, 0.439], ["In", 0.7021, 0.2052, 0.4677], ["Ga", 0.5073, 0.5, 0.452], ["In", 0.7271, 0.729, 0.4481], ["As", 0.1356, 0.3756, 0.4145], ["As", 0.3797, 0.1363, 0.4103], ["As", 0.1317, 0.8694, 0.4106], ["As", 0.3849, 0.6213, 0.4077], ["As", 0.6221, 0.3625, 0.413], ["As", 0.881, 0.1327, 0.4169], ["As", 0.6269, 0.8692, 0.3981], ["As", 0.8888, 0.6229, 0.4093], ["Ga", 0.0008, 0.2531, 0.3675], ["In", 0.2525, 0.0042, 0.3641], ["Ga", 0.0049, 0.7537, 0.3648], ["In", 0.2496, 0.4995, 0.3623], ["Ga", 0.4998, 0.2494, 0.364], ["In", 0.7636, 0.0128, 0.3626], ["Ga", 0.4961, 0.7466, 0.361], ["In", 0.7502, 0.4944, 0.3648], ["As", 0.1151, 0.125, 0.3181], ["As", 0.385, 0.375, 0.3181], ["As", 0.1151, 0.625, 0.3181], ["As", 0.385, 0.875, 0.3181], ["As", 0.6151, 0.125, 0.3181], ["As", 0.885, 0.375, 0.3181], ["As", 0.6151, 0.625, 0.3181], ["As", 0.885, 0.875, 0.3181], ["Ga", 0.0, 0.0, 0.2727], ["In", 0.25, 0.25, 0.2727], ["Ga", 0.0, 0.5, 0.2727], ["In", 0.25, 0.75, 0.2727], ["Ga", 0.5, 0.0, 0.2727], ["In", 0.75, 0.25, 0.2727], ["Ga", 0.5, 0.5, 0.2727], ["In", 0.75, 0.75, 0.2727], ["As", 0.1151, 0.375, 0.2273], ["As", 0.385, 0.125, 0.2273], ["As", 0.1151, 0.875, 0.2273], ["As", 0.385, 0.625, 0.2273], ["As", 0.6151, 0.375, 0.2273], ["As", 0.885, 0.125, 0.2273], ["As", 0.6151, 0.875, 0.2273], ["As", 0.885, 0.625, 0.2273], ["Ga", 0.0, 0.25, 0.1818], ["In", 0.25, 0.0, 0.1818], ["Ga", 0.0, 0.75, 0.1818], ["In", 0.25, 0.5, 0.1818], ["Ga", 0.5, 0.25, 0.1818], ["In", 0.75, 0.0, 0.1818], ["Ga", 0.5, 0.75, 0.1818], ["In", 0.75, 0.5, 0.1818], ["As", 0.1151, 0.125, 0.1364], ["As", 0.385, 0.375, 0.1364], ["As", 0.1151, 0.625, 0.1364], ["As", 0.385, 0.875, 0.1364], ["As", 0.6151, 0.125, 0.1364], ["As", 0.885, 0.375, 0.1364], ["As", 0.6151, 0.625, 0.1364], ["As", 0.885, 0.875, 0.1364], ["Ga", 0.9951, 0.0009, 0.0916], ["In", 0.2453, 0.2574, 0.0893], ["Ga", 0.9992, 0.5035, 0.0892], ["In", 0.25, 0.7483, 0.0892], ["Ga", 0.495, 0.0081, 0.0923], ["In", 0.7508, 0.2503, 0.0922], ["Ga", 0.4943, 0.506, 0.0911], ["In", 0.7512, 0.7523, 0.0871], ["As", 0.1172, 0.3866, 0.0415], ["As", 0.3863, 0.1375, 0.0435], ["As", 0.1138, 0.8836, 0.046], ["As", 0.3743, 0.6153, 0.0418], ["As", 0.623, 0.3879, 0.0502], ["As", 0.8782, 0.1215, 0.0456], ["As", 0.6115, 0.8956, 0.0468], ["As", 0.8896, 0.6237, 0.0383], ["Ga", 0.9891, 0.2547, 0.0053], ["In", 0.2607, 0.999, 0.0015], ["Ga", 0.0266, 0.7481, 0.9978], ["In", 0.2275, 0.5113, 0.9819], ["Ga", 0.5048, 0.2775, 0.0039], ["In", 0.7101, 0.0469, 0.9973], ["Ga", 0.4824, 0.7702, 0.0094], ["In", 0.77, 0.4679, 0.9962], ["Dy", 0.7975, 0.041, 0.6772], ["O", 0.3726, 0.7473, 0.6074], ["Zr", 0.3781, 0.4037, 0.7668], ["Zr", 0.952, 0.8644, 0.7446], ["O", 0.6137, 0.1907, 0.9727], ["Dy", 0.0434, 0.6496, 0.9045], ["O", 0.1823, 0.0365, 0.8543], ["O", 0.4061, 0.5327, 0.6495], ["O", 0.9286, 0.2334, 0.539], ["Zr", 0.0858, 0.1001, 0.7398], ["Zr", 0.5666, 0.5683, 0.6849], ["Zr", 0.3853, 0.3461, 0.6489], ["Zr", 0.8653, 0.889, 0.9108], ["O", 0.5906, 0.8902, 0.8115], ["Dy", 0.8216, 0.6054, 0.7603], ["O", 0.3926, 0.6639, 0.9329], ["O", 0.2504, 0.12, 0.7693], ["O", 0.0896, 0.5194, 0.8506], ["O", 0.9946, 0.49, 0.7598], ["Zr", 0.5275, 0.1027, 0.6364], ["O", 0.2149, 0.6295, 0.7448], ["O", 0.1434, 0.8939, 0.6249], ["O", 0.1428, 0.4602, 0.9258], ["O", 0.4877, 0.7104, 0.846], ["Zr", 0.101, 0.2005, 0.6427], ["Dy", 0.5742, 0.8607, 0.7329], ["O", 0.992, 0.4799, 0.503], ["O", 0.1717, 0.2961, 0.5218], ["Dy", 0.4931, 0.2919, 0.5509], ["O", 0.0197, 0.8335, 0.5548], ["O", 0.4393, 0.0536, 0.8263], ["O", 0.876, 0.6246, 0.6326], ["O", 0.4209, 0.7738, 0.7726], ["O", 0.7812, 0.4183, 0.766], ["O", 0.2593, 0.253, 0.6318], ["O", 0.1289, 0.907, 0.7288], ["O", 0.847, 0.0034, 0.5632], ["O", 0.5687, 0.0442, 0.7518], ["O", 0.6461, 0.7019, 0.7759], ["Dy", 0.2319, 0.8195, 0.5717], ["O", 0.6843, 0.7498, 0.6195], ["Zr", 0.5206, 0.8246, 0.6246], ["O", 0.5388, 0.288, 0.6263], ["Zr", 0.4142, 0.105, 0.7391], ["O", 0.6896, 0.8138, 0.5042], ["O", 0.0611, 0.2071, 0.957], ["Zr", 0.6485, 0.315, 0.759], ["Zr", 0.6658, 0.254, 0.9143], ["O", 0.8868, 0.8928, 0.6435], ["Zr", 0.2789, 0.5888, 0.6893], ["Zr", 0.1167, 0.1136, 0.9079], ["Zr", 0.247, 0.8005, 0.7538], ["O", 0.5487, 0.6291, 0.5605], ["Zr", 0.7092, 0.338, 0.6553], ["O", 0.7189, 0.6277, 0.7036], ["O", 0.1134, 0.0976, 0.586], ["O", 0.1764, 0.0795, 0.683], ["O", 0.2879, 0.3102, 0.8128], ["O", 0.5236, 0.7427, 0.6805], ["O", 0.0444, 0.2477, 0.701], ["O", 0.7959, 0.347, 0.6007], ["O", 0.705, 0.1584, 0.6326], ["O", 0.5875, 0.7406, 0.9691], ["O", 0.9793, 0.5146, 0.5766], ["O", 0.9825, 0.2148, 0.7753], ["Zr", 0.7541, 0.5114, 0.8844], ["Dy", 0.9746, 0.3572, 0.9172], ["Zr", 0.4206, 0.8684, 0.8314], ["O", 0.5095, 0.1134, 0.575], ["Zr", 0.9188, 0.3362, 0.7355], ["Zr", 0.7374, 0.7932, 0.8274], ["O", 0.1381, 0.5405, 0.6612], ["O", 0.6834, 0.2414, 0.5316], ["O", 0.016, 0.9851, 0.7951], ["O", 0.7227, 0.1917, 0.7966], ["Dy", 0.3665, 0.5794, 0.5769], ["O", 0.3993, 0.9658, 0.6347], ["O", 0.4212, 0.3869, 0.9746], ["O", 0.2379, 0.2342, 0.8851], ["O", 0.8936, 0.5382, 0.9157], ["Zr", 0.8096, 0.7493, 0.6687], ["O", 0.3652, 0.9439, 0.724], ["Zr", 0.9877, 0.4929, 0.6396], ["O", 0.381, 0.3985, 0.585], ["O", 0.2051, 0.9815, 0.9409], ["O", 0.9354, 0.718, 0.7128], ["O", 0.9508, 0.784, 0.8652], ["O", 0.7939, 0.3432, 0.8825], ["O", 0.2921, 0.9744, 0.5399], ["Zr", 0.2319, 0.4118, 0.8634], ["Zr", 0.088, 0.8815, 0.8416], ["O", 0.5239, 0.8799, 0.5602], ["O", 0.9394, 0.026, 0.7202], ["O", 0.2773, 0.5134, 0.8053], ["O", 0.854, 0.687, 0.5399], ["O", 0.5785, 0.0783, 0.4813], ["O", 0.5992, 0.5831, 0.8965], ["Zr", 0.5256, 0.7467, 0.5164], ["O", 0.1073, 0.6518, 0.4797], ["O", 0.5928, 0.397, 0.7041], ["Zr", 0.8447, 0.8596, 0.5282], ["Dy", 0.7334, 0.5975, 0.5862], ["O", 0.6692, 0.4324, 0.9444], ["O", 0.1007, 0.0622, 0.4887], ["O", 0.5323, 0.3286, 0.8939], ["Zr", 0.6303, 0.0629, 0.8201], ["O", 0.2743, 0.7627, 0.6885], ["Zr", 0.026, 0.6427, 0.5382], ["O", 0.7122, 0.8029, 0.8907], ["O", 0.7813, 0.9728, 0.8329], ["O", 0.3519, 0.7103, 0.5174], ["Zr", 0.5057, 0.6249, 0.7925], ["Zr", 0.4883, 0.4671, 0.9251], ["O", 0.439, 0.5687, 0.7343], ["Zr", 0.2932, 0.146, 0.8312], ["O", 0.0468, 0.3417, 0.6118], ["O", 0.3631, 0.4797, 0.8846], ["O", 0.0053, 0.2187, 0.8741], ["O", 0.7658, 0.8762, 0.7152], ["O", 0.7739, 0.6095, 0.8341], ["O", 0.3138, 0.3991, 0.7086], ["O", 0.1758, 0.7779, 0.8848], ["O", 0.6493, 0.4979, 0.6356], ["O", 0.4742, 0.2555, 0.7657], ["O", 0.2597, 0.8755, 0.8116], ["Zr", 0.2596, 0.9306, 0.6699], ["Zr", 0.1138, 0.5759, 0.7917], ["O", 0.8807, 0.3394, 0.9759], ["O", 0.9363, 0.1153, 0.6313], ["Zr", 0.7992, 0.1919, 0.5752], ["O", 0.4345, 0.405, 0.4908], ["O", 0.1767, 0.6414, 0.5671], ["O", 0.4192, 0.8669, 0.8957], ["O", 0.6095, 0.9634, 0.6586], ["O", 0.361, 0.8538, 0.9869], ["O", 0.9494, 0.7878, 0.9501], ["O", 0.4335, 0.1738, 0.683], ["O", 0.7907, 0.0047, 0.9444], ["O", 0.539, 0.4527, 0.7915], ["O", 0.8779, 0.4134, 0.6788], ["Zr", 0.1931, 0.1192, 0.5325], ["Dy", 0.908, 0.1206, 0.8283], ["Zr", 0.2873, 0.7992, 0.932], ["O", 0.4501, 0.891, 0.4793], ["O", 0.7619, 0.245, 0.7117], ["Zr", 0.0287, 0.3605, 0.5475], ["O", 0.0908, 0.7496, 0.7923], ["O", 0.9892, 0.9944, 0.8855], ["O", 0.5881, 0.6254, 0.4725], ["O", 0.151, 0.6825, 0.966], ["Zr", 0.4568, 0.014, 0.5269], ["O", 0.902, 0.8948, 0.4744], ["Zr", 0.9911, 0.9655, 0.6027], ["O", 0.6456, 0.1252, 0.8766], ["O", 0.8612, 0.7805, 0.7869], ["O", 0.3636, 0.1762, 0.5163], ["Zr", 0.5475, 0.7421, 0.9109]]}, "structure_after_r2scan": {"lattice_angstrom": [[11.782, 0.0, 0.0], [0.0, 11.782, 0.0], [0.0, 0.0, 32.403]], "sites_fractional": [["Ga", 0.0029, 0.9872, 0.451], ["In", 0.2986, 0.2921, 0.4696], ["Ga", 0.0348, 0.5222, 0.4511], ["In", 0.2583, 0.73, 0.4613], ["Ga", 0.5089, 0.9849, 0.4391], ["In", 0.6975, 0.1993, 0.468], ["Ga", 0.5052, 0.4947, 0.4525], ["In", 0.7279, 0.7245, 0.4495], ["As", 0.1349, 0.3699, 0.4148], ["As", 0.3793, 0.1327, 0.411], ["As", 0.1294, 0.8648, 0.411], ["As", 0.3845, 0.6192, 0.4082], ["As", 0.6207, 0.358, 0.4132], ["As", 0.879, 0.1315, 0.4174], ["As", 0.6274, 0.8642, 0.399], ["As", 0.8884, 0.6209, 0.4096], ["Ga", 0.9997, 0.2515, 0.3674], ["In", 0.2502, 0.0018, 0.3648], ["Ga", 0.0032, 0.7519, 0.3646], ["In", 0.2481, 0.4974, 0.3631], ["Ga", 0.4979, 0.2474, 0.3642], ["In", 0.7617, 0.0107, 0.3633], ["Ga", 0.4953, 0.7452, 0.3614], ["In", 0.7487, 0.4929, 0.3654], ["As", 0.1151, 0.125, 0.3181], ["As", 0.385, 0.375, 0.3181], ["As", 0.1151, 0.625, 0.3181], ["As", 0.385, 0.875, 0.3181], ["As", 0.6151, 0.125, 0.3181], ["As", 0.885, 0.375, 0.3181], ["As", 0.6151, 0.625, 0.3181], ["As", 0.885, 0.875, 0.3181], ["Ga", 0.0, 0.0, 0.2727], ["In", 0.25, 0.25, 0.2727], ["Ga", 0.0, 0.5, 0.2727], ["In", 0.25, 0.75, 0.2727], ["Ga", 0.5, 0.0, 0.2727], ["In", 0.75, 0.25, 0.2727], ["Ga", 0.5, 0.5, 0.2727], ["In", 0.75, 0.75, 0.2727], ["As", 0.1151, 0.375, 0.2273], ["As", 0.385, 0.125, 0.2273], ["As", 0.1151, 0.875, 0.2273], ["As", 0.385, 0.625, 0.2273], ["As", 0.6151, 0.375, 0.2273], ["As", 0.885, 0.125, 0.2273], ["As", 0.6151, 0.875, 0.2273], ["As", 0.885, 0.625, 0.2273], ["Ga", 0.0, 0.25, 0.1818], ["In", 0.25, 0.0, 0.1818], ["Ga", 0.0, 0.75, 0.1818], ["In", 0.25, 0.5, 0.1818], ["Ga", 0.5, 0.25, 0.1818], ["In", 0.75, 0.0, 0.1818], ["Ga", 0.5, 0.75, 0.1818], ["In", 0.75, 0.5, 0.1818], ["As", 0.1151, 0.125, 0.1364], ["As", 0.385, 0.375, 0.1364], ["As", 0.1151, 0.625, 0.1364], ["As", 0.385, 0.875, 0.1364], ["As", 0.6151, 0.125, 0.1364], ["As", 0.885, 0.375, 0.1364], ["As", 0.6151, 0.625, 0.1364], ["As", 0.885, 0.875, 0.1364], ["Ga", 0.9958, 1.0, 0.0914], ["In", 0.2468, 0.2559, 0.0893], ["Ga", 0.9979, 0.5029, 0.0889], ["In", 0.251, 0.7464, 0.0887], ["Ga", 0.4955, 0.0072, 0.0923], ["In", 0.7526, 0.2482, 0.092], ["Ga", 0.4939, 0.5054, 0.0906], ["In", 0.7518, 0.7507, 0.0873], ["As", 0.116, 0.3836, 0.0421], ["As", 0.3857, 0.1333, 0.0436], ["As", 0.1122, 0.8807, 0.0457], ["As", 0.3734, 0.6119, 0.0404], ["As", 0.6216, 0.3841, 0.0505], ["As", 0.877, 0.1168, 0.0452], ["As", 0.6126, 0.8935, 0.0474], ["As", 0.8862, 0.6207, 0.0381], ["Ga", 0.9885, 0.2514, 0.0055], ["In", 0.2593, 0.9948, 0.0012], ["Ga", 0.0221, 0.746, 0.9975], ["In", 0.2186, 0.5079, 0.982], ["Ga", 0.5063, 0.2703, 0.0044], ["In", 0.7101, 0.0395, 0.9961], ["Ga", 0.482, 0.77, 0.0095], ["In", 0.7659, 0.4626, 0.9956], ["Dy", 0.7925, 0.0311, 0.6774], ["O", 0.3667, 0.7392, 0.6085], ["Zr", 0.371, 0.3967, 0.767], ["Zr", 0.9422, 0.8551, 0.7469], ["O", 0.6113, 0.1825, 0.9722], ["Dy", 0.0378, 0.6413, 0.9052], ["O", 0.1766, 0.0299, 0.8543], ["O", 0.402, 0.5247, 0.6492], ["O", 0.9246, 0.2255, 0.5389], ["Zr", 0.0798, 0.0895, 0.7398], ["Zr", 0.5617, 0.5587, 0.684], ["Zr", 0.3824, 0.3381, 0.649], ["Zr", 0.8593, 0.8798, 0.9095], ["O", 0.583, 0.8872, 0.8051], ["Dy", 0.813, 0.5961, 0.7601], ["O", 0.3908, 0.6583, 0.9344], ["O", 0.2431, 0.1127, 0.7694], ["O", 0.0816, 0.5104, 0.8509], ["O", 0.9866, 0.4792, 0.7607], ["Zr", 0.5231, 0.0946, 0.636], ["O", 0.2073, 0.6183, 0.7449], ["O", 0.1407, 0.8842, 0.6254], ["O", 0.1321, 0.4564, 0.9267], ["O", 0.5142, 0.7132, 0.844], ["Zr", 0.0971, 0.1917, 0.643], ["Dy", 0.5679, 0.8561, 0.7314], ["O", 0.9906, 0.4732, 0.5026], ["O", 0.1672, 0.2878, 0.5213], ["Dy", 0.4896, 0.2839, 0.5509], ["O", 0.0171, 0.8261, 0.5551], ["O", 0.4322, 0.0431, 0.8238], ["O", 0.8717, 0.6161, 0.6327], ["O", 0.4098, 0.7593, 0.7743], ["O", 0.7728, 0.4088, 0.7648], ["O", 0.2552, 0.2461, 0.6326], ["O", 0.1223, 0.8986, 0.7293], ["O", 0.8449, 0.9964, 0.5639], ["O", 0.5655, 0.044, 0.7488], ["O", 0.6379, 0.694, 0.7711], ["Dy", 0.2287, 0.8113, 0.5717], ["O", 0.6815, 0.7427, 0.6196], ["Zr", 0.517, 0.8168, 0.6245], ["O", 0.5353, 0.2783, 0.6254], ["Zr", 0.4079, 0.0982, 0.7385], ["O", 0.6872, 0.8087, 0.5054], ["O", 0.0568, 0.2017, 0.9569], ["Zr", 0.6422, 0.3042, 0.7575], ["Zr", 0.6562, 0.2446, 0.9131], ["O", 0.8831, 0.8826, 0.644], ["Zr", 0.2741, 0.5802, 0.6894], ["Zr", 0.1101, 0.1068, 0.9078], ["Zr", 0.2373, 0.7901, 0.7547], ["O", 0.5442, 0.6239, 0.5611], ["Zr", 0.7053, 0.3282, 0.6545], ["O", 0.7162, 0.614, 0.7023], ["O", 0.11, 0.0887, 0.5866], ["O", 0.1728, 0.0699, 0.6833], ["O", 0.2814, 0.3032, 0.8131], ["O", 0.5203, 0.7335, 0.6799], ["O", 0.0387, 0.2364, 0.7012], ["O", 0.7946, 0.3359, 0.601], ["O", 0.7012, 0.1487, 0.6324], ["O", 0.588, 0.7469, 0.9691], ["O", 0.9749, 0.5065, 0.5764], ["O", 0.9768, 0.2042, 0.7755], ["Zr", 0.7439, 0.5004, 0.884], ["Dy", 0.9677, 0.3506, 0.917], ["Zr", 0.417, 0.8616, 0.8296], ["O", 0.506, 0.1048, 0.5746], ["Zr", 0.9129, 0.3259, 0.7357], ["Zr", 0.7164, 0.7819, 0.8265], ["O", 0.1336, 0.5322, 0.6609], ["O", 0.6799, 0.2353, 0.5317], ["O", 0.0085, 0.9734, 0.796], ["O", 0.7186, 0.1852, 0.7964], ["Dy", 0.3629, 0.5722, 0.5767], ["O", 0.3944, 0.9577, 0.6354], ["O", 0.4215, 0.3781, 0.9756], ["O", 0.2304, 0.2273, 0.8847], ["O", 0.8844, 0.5308, 0.9139], ["Zr", 0.8051, 0.7396, 0.6692], ["O", 0.3624, 0.9344, 0.7251], ["Zr", 0.9834, 0.4839, 0.6394], ["O", 0.3781, 0.3906, 0.5856], ["O", 0.201, 0.9745, 0.9409], ["O", 0.9279, 0.7089, 0.7147], ["O", 0.9501, 0.7737, 0.8661], ["O", 0.7871, 0.3321, 0.8831], ["O", 0.2874, 0.9669, 0.5394], ["Zr", 0.2247, 0.4046, 0.8635], ["Zr", 0.0839, 0.8723, 0.8427], ["O", 0.5174, 0.8718, 0.5602], ["O", 0.9313, 0.0156, 0.7217], ["O", 0.2703, 0.506, 0.8065], ["O", 0.8517, 0.6798, 0.5394], ["O", 0.5748, 0.0725, 0.4816], ["O", 0.5942, 0.5773, 0.9001], ["Zr", 0.5224, 0.7404, 0.516], ["O", 0.1057, 0.6455, 0.4795], ["O", 0.5857, 0.3862, 0.7027], ["Zr", 0.8443, 0.8533, 0.5284], ["Dy", 0.7297, 0.5922, 0.5859], ["O", 0.6645, 0.4209, 0.9447], ["O", 0.0963, 0.0548, 0.4888], ["O", 0.527, 0.3271, 0.8925], ["Zr", 0.6255, 0.0565, 0.8185], ["O", 0.269, 0.7537, 0.6898], ["Zr", 0.023, 0.6338, 0.5379], ["O", 0.7068, 0.7964, 0.89], ["O", 0.7707, 0.9649, 0.8334], ["O", 0.3486, 0.7041, 0.5179], ["Zr", 0.5038, 0.6161, 0.7915], ["Zr", 0.4816, 0.4609, 0.9262], ["O", 0.4355, 0.5597, 0.7336], ["Zr", 0.2873, 0.1386, 0.8309], ["O", 0.0434, 0.3328, 0.6117], ["O", 0.352, 0.4735, 0.8875], ["O", 0.9981, 0.2102, 0.8742], ["O", 0.7583, 0.8664, 0.7149], ["O", 0.7528, 0.5982, 0.8327], ["O", 0.3085, 0.3916, 0.7087], ["O", 0.172, 0.7685, 0.8855], ["O", 0.6458, 0.4888, 0.6346], ["O", 0.4658, 0.2483, 0.7657], ["O", 0.2537, 0.8658, 0.8123], ["Zr", 0.2553, 0.9204, 0.6706], ["Zr", 0.1059, 0.5664, 0.7919], ["O", 0.8813, 0.3383, 0.977], ["O", 0.9338, 0.104, 0.6329], ["Zr", 0.795, 0.1815, 0.5748], ["O", 0.4326, 0.3998, 0.4916], ["O", 0.1739, 0.6334, 0.5667], ["O", 0.4118, 0.8553, 0.8936], ["O", 0.6043, 0.9537, 0.6584], ["O", 0.3606, 0.852, 0.9861], ["O", 0.9423, 0.7806, 0.95], ["O", 0.429, 0.1667, 0.6825], ["O", 0.7883, 0.0004, 0.9425], ["O", 0.5318, 0.4441, 0.791], ["O", 0.8744, 0.404, 0.6788], ["Zr", 0.188, 0.1113, 0.5327], ["Dy", 0.9032, 0.11, 0.8285], ["Zr", 0.2822, 0.7929, 0.9324], ["O", 0.4477, 0.8836, 0.4789], ["O", 0.757, 0.2351, 0.7111], ["Zr", 0.0248, 0.3528, 0.5473], ["O", 0.0836, 0.7404, 0.7924], ["O", 0.9839, 0.986, 0.8849], ["O", 0.588, 0.6194, 0.473], ["O", 0.1464, 0.6787, 0.9663], ["Zr", 0.4516, 0.0071, 0.5267], ["O", 0.8977, 0.8892, 0.4741], ["Zr", 0.9883, 0.9563, 0.6039], ["O", 0.629, 0.1171, 0.8755], ["O", 0.8472, 0.7717, 0.7884], ["O", 0.3597, 0.1698, 0.517], ["Zr", 0.5434, 0.7373, 0.9116]]}, "definitions": "The barrier for holes is the channel's valence edge less the insulator's, and that for electrons is the insulator's conduction edge less the channel's. By our own rule, the glass's valence edge passes over one filled level for every 20 anions, which in oxides usually puts it 0.2 to 0.7 eV under the highest, and with nitrogen can put it further. Its conduction edge passes over up to as many empty levels that are spread over fewer than ten atoms.", "run_times": ["r²SCAN and HSE06 on the channel's crystal in our DFT code (8 atoms): 279 s on 16 vCPUs (AMD EPYC).", "melt, quench and vibrations of the glass with PET-MAD, 6 runs (87 atoms): 857 to 2,019 s each on 4 vCPUs (AMD EPYC, Intel Xeon).", "r²SCAN relaxation of the glass in our DFT code, 6 runs (87 atoms): 115 to 360 s each on 16 vCPUs (AMD EPYC, Intel Xeon).", "levels of the glass in our DFT code, once with HSE06 and twice with dielectric-dependent PBE0, 6 runs (87 atoms): 137 to 393 s each on 16 vCPUs (AMD EPYC, Intel Xeon).", "melt and quench of the insulator on the channel with PET-MAD, 10 runs (245 atoms): 745 to 2,674 s each on 16 vCPUs (AMD EPYC, Intel Xeon).", "r²SCAN relaxation of the stack in our DFT code, 10 runs (245 atoms): 249 to 800 s each on 16 vCPUs (AMD EPYC, Intel Xeon)."]}